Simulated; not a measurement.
{"formula": "Cs3Pu3SbS8", "space_group": "R-3m", "property": "electric field gradients and quadrupole couplings", "method": {"name": "r²SCAN+rVV10", "program": "dft", "known_error": "In our tests on 74 crystals, none a known magnet or with a U, 83 quadrupole couplings lay typically 10% from the measured ones, but small ones can be far off, and in four salts with nearly degenerate d orbitals Fe's Mössbauer splittings were mostly 1.6 to 3 times too large."}, "notes": ["The gradients are for atoms at rest. Vzz is the tensor's principal value of largest size. A coupling is the size of eQVzz/h, for the isotope's tabulated quadrupole moment Q (Stone, IAEA, INDC(NDS)-0833, 2021). A site's number counts its element's sites in the structure's order.", "Spin–orbit coupling is left out, which can move the gradients at and beside Pu and Sb. In our tests it moved some heavy elements' by next to nothing, and Bi's in Bi₂Se₃ by over half.", "The gradients are those of the magnetic state, whose order, uneven filling of the orbitals or slight distortion can give a site a gradient or an asymmetry that the structure's symmetry forbids. Where it makes a site's atoms differ, the largest is given. An NQR line leaves out the hyperfine field of that order, which would split it.", "The remaining notes are on the crystal's structure and ground state.", "A partly filled 5f shell has several states in r²SCAN, and a calculation can end in one that is up to 0.1 eV per atom above the lowest, with another gap and another ranking of the magnetic orders.", "r²SCAN+rVV10 can give a metal moments that are too large, or that the real one lacks, and can choose the wrong order."], "caution": "Some of these results are doubtful; see the notes after them.", "structure": {"cell": {"a": 8.18, "c": 24.177}, "sites": [["Cs", "9d", 0.5, 0, 0.5], ["Pu", "9e", 0.5, 0, 0], ["Sb", "3a", 0, 0, 0], ["S", "6c", 0, 0, 0.2723], ["S", "18h", 0.1671, 0.8329, 0.6075]], "relaxed_in": "r²SCAN+rVV10", "starting_structure": "a calculated one from the Alexandria database"}, "values": {"sites": {"Cs": {"Vzz_1e21_V_per_m2": -14.3, "asymmetry": 0.47, "isotope": "133Cs", "quadrupole_coupling_size_MHz": 1.19, "highest_NQR_line_MHz": 0.249}, "Pu": {"Vzz_1e21_V_per_m2": null}, "Sb": {"Vzz_1e21_V_per_m2": -3.43, "asymmetry": 0.0, "Vzz_axis": "along c", "isotope": "121Sb", "quadrupole_coupling_size_MHz": 45.0, "highest_NQR_line_MHz": 13.5}, "S1": {"Vzz_1e21_V_per_m2": -0.39, "asymmetry": 0.0, "isotope": "33S", "quadrupole_coupling_size_MHz": 0.662, "highest_NQR_line_MHz": 0.331}, "S2": {"Vzz_1e21_V_per_m2": 5.88, "asymmetry": 0.0, "isotope": "33S", "quadrupole_coupling_size_MHz": 9.86, "highest_NQR_line_MHz": 4.93}}}, "ground_state": {"method": "r²SCAN+rVV10", "program": "dft", "energy_above_hull_meV_per_atom": 23, "magnetic_order": "ferromagnetic", "kind_of_order_is_decided_in_this_method": false}, "notes_on_the_results": {"notes": ["In 10²¹ V/m², Vzz comes out as +20.5 (asymmetry 0.44) at Pu. That isn't given as a value, since the f shell may be partly filled, and this calculation can't be relied on for which of its orbitals are filled.", "By Löwdin's projections, Sb's p orbital along the axis of Vzz holds 0.76 electrons, and the two across it 0.71 each on average. These counts move charge from anions to cations, so they compare only between sites with like neighbours, and to about 0.03 electron. In our tests an imbalance of under 0.2 electron followed the gradient poorly.", "At Cs, S1 and S2, a coarser mesh of k-points may change the gradient by up to a quarter, or by 0.04 × 10²¹ V/m² where it is small.", "The remaining notes are on the crystal's structure and ground state.", "The ground state's moments on plutonium are the spins alone, without the orbital moments that spin–orbit coupling brings. The real moments on plutonium, and their order, may be quite different, or they may vanish.", "The magnetic order is undecided, since the lowest states are too close to rank with confidence.", "The ground state's Fermi level lies less than 0.1 eV below a gap of about 0.4 eV, with 1 hole between them for every 15 atoms. r²SCAN puts the filled 5f levels of plutonium too high and the empty ones too low, which can close a gap, and then makes its magnetic order unreliable."]}, "run_times": {"this_property": ["r²SCAN+rVV10 single point with electric field gradients, 2 runs (15 atoms, spin-polarised): 80 s (200 k-points) and 92 s (448 k-points) on 16 vCPUs (Intel Xeon).", "r²SCAN+rVV10 single point (15 atoms, 200 k-points, spin-polarised): 87 s on 16 vCPUs (Intel Xeon).", "Together these used 69 vCPU-minutes."]}}